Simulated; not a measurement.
{"formula": "Mn7SiO12", "space_group": "I4_1/acd", "property": "relaxed structure and ground state", "method": {"name": "HSEsol", "program": "dft", "in_general": "The crystal is relaxed with density functional theory in a plane-wave PAW code, using HSEsol, a hybrid of PBEsol with a quarter of exact exchange at short range, with spin. DFT starts from a learned potential's guess (PET-MAD or PET-OMat) where that lies near the starting structure, and from the starting structure too where the guess goes far. A few collinear magnetic orders are tried wherever a moment survives, and the relaxation keeps the starting symmetry unless such an order lowers it. All this is at 0 K, for perfectly ordered crystals, without zero-point energy, spin–orbit coupling, a Hubbard U or long-range dispersion forces. Here r²SCAN relaxes each crystal first and searches its magnetic orders. HSEsol then relaxes it again on a coarser k-mesh, and its energy is corrected to the usual mesh by the change that r²SCAN shows between the two. In HSE06, where we tested it, that leaves an error of about 2 meV per atom in an insulator, and up to 20 in a metal. Where both functionals give a crystal no moments and a gap of over 0.15 eV, and r²SCAN shows that the coarser mesh displaces its structure, that is corrected in the same way.", "caveats": ["HSEsol keeps HSE06's screening length, which HSE06's authors chose partly by its agreement with 13 solids' measured band gaps, and this crystal may have been among them."]}, "values": {"volume_Å3_per_atom": 10.13, "density_g_per_cm3": 4.96, "formation_energy_eV_per_atom": -2.184, "band_gap_eV": 1.8, "least_direct_gap_eV": 1.85, "magnetic_order": "ferromagnetic", "net_spin_moment_μB_per_formula_unit": 29.0, "largest_atomic_spin_moment_μB": 4.24}, "structure": {"origin_choice": 2, "cell": {"a": 9.356, "c": 18.515}, "sites": [["Mn", "8b", 0, 0.25, 0.125], ["Mn", "16c", 0, 0, 0], ["Mn", "16e", 0.0349, 0, 0.25], ["Mn", "16f", 0.2323, 0.4823, 0.125], ["Si", "8a", 0, 0.25, 0.375], ["O", "32g", 0.0769, 0.1328, 0.9255], ["O", "32g", 0.1043, 0.0988, 0.6952], ["O", "32g", 0.1452, 0.0728, 0.0566]], "relaxed_in": "HSEsol", "starting_structure": "a measured one from the Crystallography Open Database", "before_relaxation": {"space_group": "I4_1/acd", "origin_choice": 2, "cell": {"a": 9.427, "c": 18.695}, "sites": [["Mn", "8b", 0, 0.25, 0.125], ["Mn", "16c", 0, 0, 0], ["Mn", "16e", 0.0337, 0, 0.25], ["Mn", "16f", 0.2326, 0.4826, 0.125], ["Si", "8a", 0, 0.25, 0.375], ["O", "32g", 0.078, 0.134, 0.9254], ["O", "32g", 0.105, 0.1003, 0.6961], ["O", "32g", 0.1452, 0.0734, 0.0568]]}}, "measured": ["Measured at an unlisted temperature: a = 9.427 Å and c = 18.695 Å (Miletich et al., Physics and Chemistry of Minerals, 1998; COD 9006542). The relaxed volume is 2.5% smaller. In the measured cell, the relaxed fractional coordinates put every atom within 0.03 Å of its measured place."], "notes_on_the_results": {"notes": ["Relaxed Mn₇SiO₁₂: space group I4_1/acd, 80 atoms in the primitive cell, 10.13 Å³ per atom, 4.96 g/cm³", "Neighbours: Mn1 has 8 O (4 at 2.15 and 4 at 2.49 Å). Mn2 has 6 O (2 at 1.85, 2 at 1.99 and 2 at 2.21 Å) [MnO₆ octahedron, uneven bonds, angles 81 to 99°]. Mn3 and Mn4 have 6 O (4 at 1.89 to 1.96 and 2 at 2.23 to 2.26 Å). Si has 4 O at 1.61 Å [SiO₄ tetrahedron]. O1 has 1 Si at 1.61 Å and 3 Mn (1 at 1.99, 1 at 2.23 and 1 at 2.26 Å). O2 has 4 Mn (2 at 1.89 to 1.92 and 2 at 2.15 to 2.21 Å, the nearest two 127° apart). O3 has 4 Mn (3 at 1.85 to 1.96 and 1 at 2.49 Å). The shortest Mn–Mn distance is 3.07 Å and Mn–Si 3.29 Å.", "Formation energy: −2.184 eV per atom, from antiferromagnetic δ-Mn (space group Im-3m, not its usual form), Si (space group Fd-3m) and O₂ molecules.", "Magnetism: undecided, since a doubled cell would be over our limit of 80 atoms, and so no order that alternates from cell to cell was tried. The results here are for the lowest order that was found without doubling the cell, which is ferromagnetic, with a net moment of 29.00 μB per formula unit (μ₀M = 1.668 T). That doubt is from r²SCAN's search. The moments within atomic spheres, whose radii are about 0.4 of each atom's shortest bond and so grow with it, are Mn1 4.24, Mn2 3.26, Mn3 3.34, Mn4 3.35, O1 0.09, O2 0.06 μB. r²SCAN searched the magnetic orders from 15 collinear starts, and its best with opposed spins was then relaxed in HSEsol too. In HSEsol that lies 6.4 meV per Mn above parallel spins.", "r²SCAN had relaxed the crystal to 10.42 Å³ per atom.", "Band gap (HSEsol): 1.80 eV, indirect, from a point near k = (0, 0, 0.77) to a point near k = (0.44, 0.44, 0). Both edges belong to the majority spin. The least direct gap within one spin is 1.85 eV, at a point near k = (0.44, 0.44, 0). On this structure r²SCAN's gap is 0.53 eV, and direct. Here k is in the reciprocal axes of the conventional cell."]}, "run_times": {"this_calculation": ["The learned potential PET-OMat, first guess at the structure, which DFT may not use (80 atoms): 14 s on 4 vCPUs (AMD EPYC).", "r²SCAN single point, 24 runs (80 atoms, spin-polarised): from 17 s (16 k-points, light settings) to 2.5 min (75 k-points) on 16 vCPUs, summing to 18 min.", "r²SCAN relaxation, 4 runs (80 atoms, spin-polarised): from 41 s (3×3×3 k-mesh, 5 steps) to 3.6 min (75 k-points, 9 steps) on 16 vCPUs, summing to 7.8 min.", "HSEsol single point, 4 runs (80 atoms, 9 k-points, spin-polarised): 12 to 18 min each on 32 vCPUs (Intel Xeon), summing to 57 min.", "PBEsol+U single point, 4 runs (80 atoms, 9 k-points, spin-polarised): 69 to 70 s each on 4 vCPUs (Intel Xeon), summing to 4.7 min.", "PBEsol+U search for the lowest filling of the orbitals, 2 runs (80 atoms, 9 k-points, spin-polarised, light settings): 2.2 to 3.4 min each on 4 vCPUs (Intel Xeon).", "HSEsol relaxation, 2 runs (80 atoms, 9 k-points, spin-polarised, 6 steps): 40 to 61 min each on 32 vCPUs (Intel Xeon).", "r²SCAN single point with band energies, 3 runs (80 atoms, 75 k-points, spin-polarised): from 67 s (bands at 17 k-points) to 2.6 min (bands at 41 k-points) on 16 vCPUs, summing to 5.5 min.", "HSEsol single point with band energies (80 atoms, 9 k-points, bands at 3 k-points, spin-polarised): 26 min on 32 vCPUs (Intel Xeon).", "Together these used 107 vCPU-hours."]}}